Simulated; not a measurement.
{"subject": "A step of wet etching: the Ge–Ge bond of Ge(GeH₃)(OH)₂–GeH₃, attacked in water by F⁻ with NH₄⁺, with 3 further water molecules", "context": "The cluster is a free molecule that stands for one site of germanium, with no lattice to hold it. The etchant is met in ammonium fluoride. Clusters and etchants are crossed systematically, so this needn't be a workable etch, and one step's rate isn't a film's etch rate.", "cluster_smiles": "[OH][Ge:1]([OH])([GeH3])[GeH3:2]", "etchant_smiles": "[F-:3].[NH4+]", "numbered_atoms": "1 is the centre, 2 leaves it, and 3 or an atom like it attacks. Protons on N, O, S and halogens are free to move, so the names are of the starting forms.", "total_charge": 0, "method": {"search": "A learned potential (OrbMol-v2), with a correction for the solvent that we fitted to DFT, searched at random for the complexes, intermediates and saddles, with protons passing directly or by way of the other molecules. It kept only paths on which the named etchant breaks the named bond, though a water may bind the centre too, and which leave the cluster's other bonds whole. So an attack by another of the molecules, on another bond or on a capping group may be faster. Most of that search ran on a quicker network that we taught to copy the potential, which then refined the lowest. All structures are closed shells, so no path by way of radicals, or of the solid's own electrons and holes, was searched.", "structures_and_vibrations": "B3LYP-D4 in PySCF, in a C-PCM continuum of water with SMD's radii (but at least 2 Å for metals), then converged the lowest candidates, followed each saddle downhill to both its ends by relaxations in short steps, and gave the vibrations, by differences of its forces. Its basis is def2-SVP on H to F, and def2-TZVP on heavier atoms without the main groups' f functions, with diffuse functions on N, chalcogens and halogens. Every structure, vibration and energy here is from DFT or beyond. ", "energies": "Final energies are single points by PySCF, in the def2-TZVPD basis with density fitting, in SMD's continuum of water at 25 °C, with SMD18's radii for Br and I and at least 2 Å for each metal. Elements past Kr have def2's scalar-relativistic core potentials, and there is no other relativity, no spin–orbit coupling and no counterpoise correction. The second continuum is C-PCM, with 1.2 times the van der Waals radii (1.32 Å for H, and at least 2.4 Å for metals) and no surface tensions. The values in a vacuum are on the same structures. There most ions with two or more negative charges don't bind their last electrons, which only the basis holds in. CCSD(T) is a composite estimate of its basis limit in a vacuum, with ωB97M-V's solvation energy added: Hartree–Fock in quadruple zeta, MP2's correlation extrapolated from triple and quadruple zeta (both by PySCF), and Psi4's DLPNO-CCSD(T) less its local MP2 in triple zeta, with its normal cut-offs, but for a tight one on pairs and looser ones on triples. The bases are jun-cc-pV(n+d)Z for H, B to F and Al to Cl, cc-pwCVnZ for the d block, and aug-cc-pwCVnZ less its highest diffuse shell for the heavier p block, with core potentials from Cu on. The d block's outer cores and the heavier p block's d shells are correlated, and other cores are frozen. On 14 small reactions of ours, the local approximation was 0.014 eV (0.6% of their mean size) from canonical CCSD(T) on average, and at most 0.04 eV (3%), and bound every complex a little too weakly.", "charges_and_bond_orders": "Charges, Wiberg's bond orders (both in intrinsic atomic orbitals) and frontier levels are ωB97M-V's in SMD. Atoms are numbered by their lines in that point's own structure, and angles are in degrees.", "free_energies": "A free energy adds to each method's energy the zero-point and thermal terms of a rigid rotor and harmonic oscillator, with Grimme's free-rotor entropy for soft modes, at 1 mol/L. Each state is the lowest arrangement that was found for it, with no symmetry number or entropy of conformers, so values are for one bond. Changes of conformer and of hydrogen bonds, the moves of protons away from an intermediate's centre or within the reactants' and products' complexes, and a metal's uptake of water are all taken to be fast.", "barriers_and_rates": "The barrier is the largest rise in free energy along the path, from the separate reactants, their complex, or any intermediate that is reached before that rise's top. B3LYP-D4, with estimated thermal terms, judges which minima off the path are so reached. But where such a minimum seemed deep enough to raise the barrier, and its way in lay within about 30 kJ/mol of that top, ωB97M-V at 25 °C settles it for all methods. Every method's barrier is along the path that is lowest by ωB97M-V, which needn't be its own lowest. Rates are Eyring's, with no tunnelling or recrossing. The continuum is that of pure water at 25 °C at every temperature, which is a rough stand-in for a hot or concentrated bath, and its own entropy is counted in the energy. Bringing molecules together costs a gas's entropy here, so a barrier from the separate reactants probably grows too fast with temperature, by roughly 15 kJ/mol in 100 K, and these rates give no reliable activation energy."}, "known_errors": "These calculations missed their check against measurements, in every method. On 31 measured rates of molecules in water, ωB97M-V's barriers are 13 kJ/mol (17%) off on average, which is over a hundredfold in rate. It orders 49 of 53 clearly different pairs of molecules' rates rightly, but its differences are about as far off as the measured ones are large. Against 19 etch rates of Si, Ge and their compounds, each taken as one site's barrier, it's 27 kJ/mol (30%) off, and orders only 16 of 21 clear pairs rightly, so it doesn't predict selectivities. Its 22 activation energies are 30 kJ/mol (51%) too low on average. No molecule tested an oxidation, fluoride's attack on Si, or any bond of Si or Ge but Si–O, and nothing tested HfO₂, ZrO₂, a low-k film or any III–V compound but AlN. For bonds of Ge, ωB97M-V rightly makes SiGe slower than Si in TMAH, but with a barrier 40 kJ/mol (46%) too high. That of Ge in H₂O₂ is 57 (83%) too high, which wrongly makes it slower than Si there, though it really etches far faster. In our own tests, three new searches in place of the one, with an earlier and less thorough way of following them up, moved 102 barriers by 4 kJ/mol (6%) on average, 13 of them by over 10, and by at most 26. Converging and vibrating the structures again in a triple-zeta basis on every atom moved 21 smaller cases' barriers by 1.2 kJ/mol (1.4%) on average, and by at most 4. The forces leave out the grid's response. Adding it, on a finer grid, moved 34 structures' free energies by 0.3 kJ/mol on average (0.4% of a typical barrier), and by at most 3.", "separate_reactants": {"about": "The zero of every level is the cluster alone at 1 mol/L, and the etchant together with its waters at 1 mol/L, each in the continuum. That leaves out the coming together of F⁻ and NH₄⁺ from a dilute bath, whose free energy is −6 kJ/mol by ωB97M-V at 1 mol/L, from three waters round each. The etchant's waters are arranged as in a further search, for forms with fewer hydrogen bonds, whose softer vibrations lower the free energy. ", "cluster": {"centre": "Ge2", "centre's_charge": 0.92, "centre's_neighbours": [{"atoms": "Ge2–Ge5", "group": "GeH₃, which leaves", "length_ang": 2.448, "bond_order": 0.93, "charge": 0.25}, {"atoms": "Ge2–O1", "group": "OH", "length_ang": 1.833, "bond_order": 0.74, "charge": -0.89, "hydrogen_bonds_accepted": 0, "angle_from_the_leaving_atom": 109}, {"atoms": "Ge2–O3", "group": "OH", "length_ang": 1.833, "bond_order": 0.74, "charge": -0.89, "hydrogen_bonds_accepted": 0, "angle_from_the_leaving_atom": 109}, {"atoms": "Ge2–Ge4", "group": "GeH₃", "length_ang": 2.439, "bond_order": 0.95, "charge": 0.28, "angle_from_the_leaving_atom": 123}], "highest_filled_eV": -9.224, "lowest_empty_eV": 0.907}, "etchant_with_its_waters": {"molecules": "F⁻ + NH₄⁺ + 3 H₂O", "highest_filled_eV": -11.274, "imaginary_modes_counted_as_real_per_cm": ["50i", "33i", "23i", "15i"]}}, "mechanism": "associative: the centre takes a new group, and the bond breaks afterwards", "lowest_path_found": [{"point": "the reactants' complex", "molecules": "Ge₃H₈O₂ + F⁻ + NH₄⁺ + 3 H₂O", "free_energy_at_25_C_kJ_per_mol": {"ωB97M-V": 31.8, "PBE0-D3(BJ)": 23.3, "r²SCAN-D4": 23.2, "LC-ωPBE-D3(BJ)": 34.0, "ωB97M-V in C-PCM": 19.6}, "energy_without_thermal_terms_by_ωB97M-V_kJ_per_mol": -53.8, "centre": "Ge2", "centre's_charge": 0.9, "centre's_neighbours": [{"atoms": "Ge2–Ge5", "group": "GeH₃, which leaves", "length_ang": 2.437, "bond_order": 0.95, "charge": 0.28}, {"atoms": "Ge2–O1", "group": "OH", "length_ang": 1.83, "bond_order": 0.74, "charge": -0.86, "hydrogen_bonds_accepted": 1, "angle_from_the_leaving_atom": 105}, {"atoms": "Ge2–O3", "group": "OH", "length_ang": 1.829, "bond_order": 0.74, "charge": -0.87, "hydrogen_bonds_accepted": 1, "angle_from_the_leaving_atom": 106}, {"atoms": "Ge2–Ge4", "group": "GeH₃", "length_ang": 2.449, "bond_order": 0.93, "charge": 0.25, "angle_from_the_leaving_atom": 123}]}, {"point": "saddle 1", "what": "Between the two ends of its descents, Ge2–F6 forms.", "unstable_mode_per_cm": "58i", "that_mode_mostly_changes": ["Ge2–F6"], "free_energy_at_25_C_kJ_per_mol": {"ωB97M-V": 58.3, "PBE0-D3(BJ)": 56.8, "r²SCAN-D4": 54.9, "LC-ωPBE-D3(BJ)": 60.7, "ωB97M-V in C-PCM": 49.6}, "energy_without_thermal_terms_by_ωB97M-V_kJ_per_mol": -20.4, "centre": "Ge2", "centre's_charge": 0.93, "centre's_neighbours": [{"atoms": "Ge2–Ge5", "group": "GeH₃, which leaves", "length_ang": 2.443, "bond_order": 0.94, "charge": 0.26}, {"atoms": "Ge2–O1", "group": "OH", "length_ang": 1.861, "bond_order": 0.67, "charge": -0.86, "hydrogen_bonds_accepted": 1, "angle_from_the_leaving_atom": 101}, {"atoms": "Ge2–O3", "group": "OH", "length_ang": 1.842, "bond_order": 0.69, "charge": -0.86, "hydrogen_bonds_accepted": 1, "angle_from_the_leaving_atom": 113}, {"atoms": "Ge2–Ge4", "group": "GeH₃", "length_ang": 2.439, "bond_order": 0.93, "charge": 0.27, "angle_from_the_leaving_atom": 123}, {"atoms": "Ge2–F6", "group": "F", "length_ang": 2.574, "bond_order": 0.11, "charge": -0.73, "hydrogen_bonds_accepted": 2, "angle_from_the_leaving_atom": 84}]}, {"point": "intermediate 1", "what": "an adduct", "molecules": "Ge₃H₈O₂F⁻ + NH₄⁺ + 3 H₂O", "free_energy_at_25_C_kJ_per_mol": {"ωB97M-V": 49.6, "PBE0-D3(BJ)": 50.0, "r²SCAN-D4": 44.1, "LC-ωPBE-D3(BJ)": 56.3, "ωB97M-V in C-PCM": 33.7}, "energy_without_thermal_terms_by_ωB97M-V_kJ_per_mol": -32.6, "centre": "Ge2", "centre's_charge": 0.95, "centre's_neighbours": [{"atoms": "Ge2–Ge5", "group": "GeH₃, which leaves", "length_ang": 2.439, "bond_order": 0.93, "charge": 0.24}, {"atoms": "Ge2–O1", "group": "OH", "length_ang": 1.85, "bond_order": 0.69, "charge": -0.85, "hydrogen_bonds_accepted": 1, "angle_from_the_leaving_atom": 120}, {"atoms": "Ge2–O3", "group": "OH", "length_ang": 1.912, "bond_order": 0.59, "charge": -0.88, "hydrogen_bonds_accepted": 1, "angle_from_the_leaving_atom": 96}, {"atoms": "Ge2–Ge4", "group": "GeH₃", "length_ang": 2.44, "bond_order": 0.93, "charge": 0.25, "angle_from_the_leaving_atom": 124}, {"atoms": "Ge2–F6", "group": "F", "length_ang": 2.184, "bond_order": 0.25, "charge": -0.7, "hydrogen_bonds_accepted": 1, "angle_from_the_leaving_atom": 84}]}, {"point": "saddle 2", "what": "Between the two ends of its descents, Ge2–Ge5 breaks.", "unstable_mode_per_cm": "66i", "that_mode_mostly_changes": ["Ge2–Ge5"], "free_energy_at_25_C_kJ_per_mol": {"ωB97M-V": 117.6, "PBE0-D3(BJ)": 118.1, "r²SCAN-D4": 114.7, "LC-ωPBE-D3(BJ)": 140.1, "ωB97M-V in C-PCM": 99.3}, "energy_without_thermal_terms_by_ωB97M-V_kJ_per_mol": 40.5, "centre": "Ge2", "centre's_charge": 1.33, "centre's_neighbours": [{"atoms": "Ge2–Ge5", "group": "GeH₃, which leaves", "length_ang": 3.447, "bond_order": 0.15, "charge": -0.39}, {"atoms": "Ge2–O1", "group": "OH", "length_ang": 1.799, "bond_order": 0.77, "charge": -0.86, "hydrogen_bonds_accepted": 1, "angle_from_the_leaving_atom": 89}, {"atoms": "Ge2–O3", "group": "OH", "length_ang": 1.818, "bond_order": 0.72, "charge": -0.83, "hydrogen_bonds_accepted": 1, "angle_from_the_leaving_atom": 75}, {"atoms": "Ge2–Ge4", "group": "GeH₃", "length_ang": 2.433, "bond_order": 0.92, "charge": 0.31, "angle_from_the_leaving_atom": 78}, {"atoms": "Ge2–F6", "group": "F", "length_ang": 1.817, "bond_order": 0.56, "charge": -0.61, "hydrogen_bonds_accepted": 0, "angle_from_the_leaving_atom": 168}]}, {"point": "intermediate 2", "what": "an intermediate with the bond broken and a new group on the centre", "molecules": "Ge₂H₅O₂F + GeH₃⁻ + NH₄⁺ + 3 H₂O", "free_energy_at_25_C_kJ_per_mol": {"ωB97M-V": 110.2, "PBE0-D3(BJ)": 108.4, "r²SCAN-D4": 105.8, "LC-ωPBE-D3(BJ)": 129.9, "ωB97M-V in C-PCM": 100.7}, "energy_without_thermal_terms_by_ωB97M-V_kJ_per_mol": 34.6, "centre": "Ge2", "centre's_charge": 1.38, "centre's_neighbours": [{"atoms": "Ge2–Ge5", "group": "GeH₃, which leaves", "length_ang": 4.197, "bond_order": 0, "charge": -0.38}, {"atoms": "Ge2–O1", "group": "OH", "length_ang": 1.789, "bond_order": 0.79, "charge": -0.85, "hydrogen_bonds_accepted": 1, "angle_from_the_leaving_atom": 128}, {"atoms": "Ge2–O3", "group": "OH", "length_ang": 1.795, "bond_order": 0.77, "charge": -0.84, "hydrogen_bonds_accepted": 1, "angle_from_the_leaving_atom": 49}, {"atoms": "Ge2–Ge4", "group": "GeH₃", "length_ang": 2.436, "bond_order": 0.92, "charge": 0.28, "angle_from_the_leaving_atom": 70}, {"atoms": "Ge2–F6", "group": "F", "length_ang": 1.798, "bond_order": 0.59, "charge": -0.6, "hydrogen_bonds_accepted": 0, "angle_from_the_leaving_atom": 125}]}, {"point": "saddle 3", "what": "Between the two ends of its descents, H12 moves from O3 to Ge5.", "unstable_mode_per_cm": "1428i", "that_mode_mostly_changes": ["O3–H12", "Ge5–H12"], "free_energy_at_25_C_kJ_per_mol": {"ωB97M-V": 129.2, "PBE0-D3(BJ)": 120.5, "r²SCAN-D4": 109.4, "LC-ωPBE-D3(BJ)": 138.6, "ωB97M-V in C-PCM": 117.9}, "energy_without_thermal_terms_by_ωB97M-V_kJ_per_mol": 65.0, "centre": "Ge2", "centre's_charge": 1.36, "centre's_neighbours": [{"atoms": "Ge2–Ge5", "group": "GeH₄, which leaves", "length_ang": 4.076, "bond_order": 0, "charge": -0.09}, {"atoms": "Ge2–O1", "group": "OH", "length_ang": 1.805, "bond_order": 0.76, "charge": -0.86, "hydrogen_bonds_accepted": 1, "angle_from_the_leaving_atom": 133}, {"atoms": "Ge2–O3", "group": "O", "length_ang": 1.755, "bond_order": 0.9, "charge": -0.94, "hydrogen_bonds_accepted": 2, "angle_from_the_leaving_atom": 45}, {"atoms": "Ge2–Ge4", "group": "GeH₃", "length_ang": 2.434, "bond_order": 0.91, "charge": 0.25, "angle_from_the_leaving_atom": 74}, {"atoms": "Ge2–F6", "group": "F", "length_ang": 1.812, "bond_order": 0.57, "charge": -0.61, "hydrogen_bonds_accepted": 0, "angle_from_the_leaving_atom": 122}], "other_changing_bonds": [{"atoms": "O3–H12", "length_ang": 1.29, "bond_order": 0.34}, {"atoms": "Ge5–H12", "length_ang": 1.811, "bond_order": 0.59}]}, {"point": "the products' complex", "molecules": "Ge₂H₄O₂F⁻ + GeH₄ + NH₄⁺ + 3 H₂O", "free_energy_at_25_C_kJ_per_mol": {"ωB97M-V": 43.4, "PBE0-D3(BJ)": 49.9, "r²SCAN-D4": 35.9, "LC-ωPBE-D3(BJ)": 47.4, "ωB97M-V in C-PCM": 35.3}, "energy_without_thermal_terms_by_ωB97M-V_kJ_per_mol": -22.5, "centre": "Ge2", "centre's_charge": 1.35, "centre's_neighbours": [{"atoms": "Ge2–Ge5", "group": "GeH₄, which leaves", "length_ang": 4.286, "bond_order": 0, "charge": 0.38}, {"atoms": "Ge2–O1", "group": "OH", "length_ang": 1.801, "bond_order": 0.78, "charge": -0.9, "hydrogen_bonds_accepted": 0}, {"atoms": "Ge2–O3", "group": "O", "length_ang": 1.744, "bond_order": 0.93, "charge": -0.96, "hydrogen_bonds_accepted": 3}, {"atoms": "Ge2–Ge4", "group": "GeH₃", "length_ang": 2.437, "bond_order": 0.91, "charge": 0.26}, {"atoms": "Ge2–F6", "group": "F", "length_ang": 1.825, "bond_order": 0.54, "charge": -0.62, "hydrogen_bonds_accepted": 0}]}], "barrier": {"at_25_C_kJ_per_mol": {"ωB97M-V": 129.2, "PBE0-D3(BJ)": 120.5, "r²SCAN-D4": 114.7, "LC-ωPBE-D3(BJ)": 140.1, "ωB97M-V in C-PCM": 117.9}, "range_over_the_methods_kJ_per_mol": 25.4, "that_range_as_percent_of_ωB97M-V's_barrier": 20, "by_ωB97M-V_it_runs": "from the separate reactants to saddle 3", "its_parts_by_ωB97M-V_kJ_per_mol": {"energy_in_a_vacuum": -14.4, "the_continuum": 79.4, "zero_point_energy": -2.1, "thermal_enthalpy": -6.5, "minus_T_times_entropy": 72.7}, "the_same_rise_by_the_structures'_B3LYP-D4_kJ_per_mol": 131.4}, "rates": [{"celsius": 25, "barrier_by_ωB97M-V_kJ_per_mol": 129.2, "log10_of_the_rate_per_second_with_1_mol_per_L_of_etchant_with_its_parts_together": {"ωB97M-V": -9.8, "PBE0-D3(BJ)": -8.3, "r²SCAN-D4": -7.3, "LC-ωPBE-D3(BJ)": -11.7, "ωB97M-V in C-PCM": -7.9}}, {"celsius": 80, "barrier_by_ωB97M-V_kJ_per_mol": 141.9, "log10_of_the_rate_per_second_with_1_mol_per_L_of_etchant_with_its_parts_together": {"ωB97M-V": -8.1, "PBE0-D3(BJ)": -6.8, "r²SCAN-D4": -6.0, "LC-ωPBE-D3(BJ)": -9.7, "ωB97M-V in C-PCM": -6.4}}], "another_path": {"mechanism": "direct: no adduct of the new group was found to lie on the path", "points": ["the reactants' complex", {"point": "saddle 4", "what": "Between the two ends of its descents, Ge2–F6 forms and Ge2–Ge5 breaks.", "unstable_mode_per_cm": "49i", "that_mode_mostly_changes": ["Ge2–Ge5"], "free_energy_at_25_C_kJ_per_mol": {"ωB97M-V": 121.6, "PBE0-D3(BJ)": 125.3, "r²SCAN-D4": 120.1, "LC-ωPBE-D3(BJ)": 146.3, "ωB97M-V in C-PCM": 105.5}, "energy_without_thermal_terms_by_ωB97M-V_kJ_per_mol": 45.0, "centre": "Ge2", "centre's_charge": 1.34, "centre's_neighbours": [{"atoms": "Ge2–Ge5", "group": "GeH₃, which leaves", "length_ang": 3.552, "bond_order": 0.1, "charge": -0.4}, {"atoms": "Ge2–O1", "group": "OH", "length_ang": 1.795, "bond_order": 0.78, "charge": -0.85, "hydrogen_bonds_accepted": 1, "angle_from_the_leaving_atom": 86}, {"atoms": "Ge2–O3", "group": "OH", "length_ang": 1.807, "bond_order": 0.74, "charge": -0.83, "hydrogen_bonds_accepted": 1, "angle_from_the_leaving_atom": 71}, {"atoms": "Ge2–Ge4", "group": "GeH₃", "length_ang": 2.435, "bond_order": 0.92, "charge": 0.31, "angle_from_the_leaving_atom": 79}, {"atoms": "Ge2–F6", "group": "F", "length_ang": 1.821, "bond_order": 0.56, "charge": -0.59, "hydrogen_bonds_accepted": 1, "angle_from_the_leaving_atom": 165}]}, "intermediate 2", "saddle 3", "the products' complex"], "barrier_at_25_C_kJ_per_mol": {"ωB97M-V": 129.2, "PBE0-D3(BJ)": 125.3, "r²SCAN-D4": 120.1, "LC-ωPBE-D3(BJ)": 146.3, "ωB97M-V in C-PCM": 117.9}}, "net_reaction": {"about": "That bond's reaction with the neutral reagent, between separate molecules in the continuum with no explicit water, each at 1 mol/L but for water, which is pure. Against eight measured equilibria, ωB97M-V's net reactions are 28 kJ/mol (109%) too favourable for the four in which HF replaces a borate's OH, and 6 (47%) off on average for the rest. Against the NBS tables (Wagman et al., J. Phys. Chem. Ref. Data 11, Suppl. 2, 1982), ωB97M-V in SMD hydrates a lone HF 14 kJ/mol (43%) too weakly, and a water 4 kJ/mol (16%) too strongly, which by itself makes the side with HF too high.", "smiles": "F + [OH][Ge]([OH])([GeH3])[GeH3] >> [GeH4] + [OH][Ge]([OH])([F])[GeH3]", "free_energy_at_25_C_kJ_per_mol": {"ωB97M-V": -57.6, "PBE0-D3(BJ)": -43.6, "r²SCAN-D4": -58.6, "LC-ωPBE-D3(BJ)": -52.6, "CCSD(T)": -48.6, "ωB97M-V in C-PCM": -55.9}, "energy_without_thermal_terms_by_ωB97M-V_kJ_per_mol": -48.8}, "other_saddles_or_held_points": {"about": "These are the structures' own B3LYP-D4 energies, with no thermal terms, above the reactants' complex. None is on the paths above.", "list": [{"between": ["the reactants' complex", "an adduct"], "is_a_saddle": true, "energy_kJ_per_mol": 64.2, "changing_bonds_ang": ["Ge–N 3.06"]}]}, "starts_in_the_search": 8779, "series": ["Ge–GeH₃, with OH or GeH₃ on the centre, in which what changes is the number of GeH₃ groups on the centre", "Ge(GeH₃)–GeH₃, with H or OH on the centre, in which what changes is the number of OH groups on the centre", "Ge(GeH₃)–GeH₃, with OH or F on the centre, in which what changes is the number of F groups on the centre", "M(OH)₂ with two M′H₃ groups, one of which leaves, in which what changes is the elements M and M′", "Ge(GeH₃)(OH)₂–GeH₃ with each etchant"], "structures_ang": {"the separate cluster": ["O -1.349 -1.132 1.211", "Ge -0.415 0.057 0.174", "O -1.645 1.314 -0.341", "Ge 1.050 1.229 1.732", "Ge 0.430 -1.097 -1.813", "H -1.805 -1.797 0.670", "H -2.152 1.022 -1.116", "H 0.211 1.858 2.860", "H 2.054 0.228 2.332", "H 1.812 2.332 0.977", "H 1.154 -0.086 -2.721", "H 1.410 -2.206 -1.389", "H -0.755 -1.722 -2.577"], "the reactants' complex": ["O -0.090 -1.157 1.042", "Ge 0.226 -1.291 -0.755", "O 0.830 0.349 -1.293", "Ge -1.908 -1.742 -1.868", "Ge 2.143 -2.785 -0.933", "F -1.230 2.718 0.894", "N 1.330 2.022 0.960", "O -2.249 0.428 1.515", "O 1.784 -0.199 2.729", "O -1.256 2.093 -1.626", "H -0.895 -0.604 1.227", "H 0.078 0.959 -1.508", "H -3.007 -0.849 -1.261", "H -2.289 -3.221 -1.666", "H -1.784 -1.450 -3.375", "H 1.774 -4.167 -0.367", "H 2.549 -2.929 -2.411", "H 3.319 -2.197 -0.131", "H 1.380 1.448 0.092", "H 0.335 2.375 1.032", "H 1.557 1.400 1.760", "H 1.992 2.802 0.916", "H -1.896 1.336 1.283", "H -2.877 0.215 0.807", "H 1.101 -0.629 2.147", "H 1.401 -0.210 3.618", "H -1.279 2.407 -0.678", "H -1.041 2.877 -2.153"], "saddle 1": ["O -1.554 -2.177 0.018", "Ge -0.852 -0.638 -0.759", "O -1.700 0.582 0.329", "Ge -1.688 -0.517 -3.047", "Ge 1.519 -0.885 -0.228", "F -0.198 1.762 -1.422", "N -0.493 0.751 2.820", "O 1.447 2.718 2.380", "O -0.293 -4.387 -1.051", "O 1.807 2.807 -0.303", "H -2.506 -2.261 -0.147", "H -1.144 1.037 3.557", "H -2.381 -1.840 -3.438", "H -2.704 0.634 -3.170", "H -0.516 -0.267 -4.015", "H 2.380 -0.276 -1.348", "H 1.841 -0.178 1.101", "H 1.870 -2.381 -0.088", "H -1.003 0.651 1.903", "H -0.072 -0.148 3.076", "H 0.263 1.473 2.708", "H -1.402 1.423 -0.080", "H 2.306 2.500 2.773", "H 1.610 2.742 1.398", "H -0.760 -3.609 -0.660", "H 0.644 -4.147 -0.997", "H 1.013 2.377 -0.765", "H 2.566 2.255 -0.544"], "intermediate 1": ["O -0.739 -1.371 1.026", "Ge -1.080 -0.735 -0.678", "O 0.286 -1.837 -1.438", "Ge -3.099 -1.696 -1.654", "Ge -0.113 1.387 -1.391", "F -2.488 0.537 0.405", "N 2.933 0.933 0.789", "O -1.497 2.067 2.261", "O 2.838 -1.228 -0.976", "O 0.770 0.457 2.451", "H -1.506 -1.132 1.572", "H 0.101 -2.780 -1.309", "H -4.024 -2.223 -0.537", "H -2.772 -2.865 -2.610", "H -3.867 -0.621 -2.450", "H -1.169 2.155 -2.213", "H 0.286 2.262 -0.189", "H 1.134 1.177 -2.277", "H 2.928 0.122 0.117", "H 2.116 0.833 1.449", "H 3.812 0.940 1.316", "H 2.850 1.811 0.267", "H -1.897 1.515 1.530", "H -1.340 2.935 1.861", "H 1.883 -1.485 -1.133", "H 3.252 -2.015 -0.589", "H 0.347 -0.283 1.952", "H 0.059 1.140 2.449"], "saddle 2": ["O 0.715 -1.370 0.435", "Ge 0.641 -0.147 1.752", "O -0.841 0.891 1.576", "Ge 2.768 0.665 2.609", "Ge 1.487 2.266 -0.561", "F -0.095 -1.176 3.057", "N 0.495 -0.701 -2.270", "O -1.584 -2.782 0.209", "O -2.081 0.419 -2.317", "O -2.838 -0.351 0.216", "H -0.102 -1.942 0.419", "H -0.569 1.618 0.979", "H 3.180 -0.213 3.805", "H 3.776 0.557 1.459", "H 2.536 2.119 3.031", "H 2.554 3.414 -0.263", "H 0.634 3.118 -1.612", "H 2.372 1.529 -1.673", "H 0.653 -0.942 -1.261", "H -2.448 0.154 -1.438", "H 0.569 -1.544 -2.848", "H 1.205 -0.020 -2.564", "H -2.174 -1.991 0.250", "H -1.811 -3.311 0.989", "H -0.462 -0.283 -2.368", "H -2.685 0.033 -2.970", "H -3.714 -0.147 0.578", "H -2.183 0.138 0.779"], "intermediate 2": ["O -1.863 -0.285 -1.418", "Ge -1.880 0.516 0.181", "O -0.591 1.766 0.197", "Ge -1.992 -1.082 2.015", "Ge 1.325 1.110 2.825", "F -3.351 1.546 0.077", "N 1.911 -0.934 -0.358", "O -0.763 1.116 -3.458", "O -0.270 -2.514 -1.187", "O 1.306 1.513 -1.711", "H -1.502 0.261 -2.171", "H -0.039 1.684 1.038", "H -0.603 -1.723 2.110", "H -2.355 -0.302 3.283", "H -3.070 -2.110 1.645", "H 2.090 -0.255 2.454", "H 0.839 0.583 4.252", "H 2.637 1.836 3.382", "H 1.819 -0.047 -0.900", "H 2.803 -1.387 -0.579", "H 1.887 -0.711 0.650", "H 1.117 -1.573 -0.606", "H -0.534 0.523 -4.190", "H 0.089 1.301 -2.996", "H -0.656 -3.050 -0.478", "H -0.907 -1.769 -1.317", "H 1.916 2.267 -1.733", "H 0.636 1.722 -1.008"], "saddle 3": ["O -1.943 -0.181 -1.392", "Ge -1.763 0.562 0.243", "O -0.453 1.730 0.271", "Ge -1.849 -1.173 1.949", "Ge 1.462 1.209 2.651", "F -3.266 1.568 0.350", "N 1.771 -1.206 -0.439", "O -0.637 1.068 -3.438", "O -0.547 -2.537 -1.317", "O 1.357 1.342 -1.598", "H -1.529 0.341 -2.130", "H 0.320 1.552 1.287", "H -0.443 -1.779 2.054", "H -2.264 -0.527 3.278", "H -2.870 -2.233 1.511", "H 2.261 -0.144 2.503", "H 0.871 1.022 4.096", "H 2.648 2.200 2.949", "H 1.780 -1.067 0.579", "H 0.924 -1.761 -0.717", "H 1.739 -0.271 -0.906", "H 2.621 -1.707 -0.716", "H 0.171 1.264 -2.902", "H -0.991 1.934 -3.688", "H -0.964 -3.085 -0.635", "H -1.123 -1.734 -1.384", "H 2.029 2.039 -1.577", "H 0.688 1.571 -0.880"], "the products' complex": ["O -0.831 -0.841 2.447", "Ge 0.620 -0.575 1.415", "O 0.332 0.728 0.292", "Ge 1.632 -2.680 0.719", "Ge -0.923 -1.707 -2.420", "F 1.797 0.139 2.614", "N 1.838 0.902 -1.809", "O 0.082 2.983 1.738", "O -2.235 1.192 -0.296", "O -2.267 1.567 2.468", "H -1.362 -0.010 2.526", "H 0.600 -1.827 -2.255", "H 2.311 -3.303 1.950", "H 2.674 -2.368 -0.365", "H 0.543 -3.614 0.174", "H -1.429 -2.838 -3.335", "H -1.261 -0.347 -3.056", "H -1.602 -1.816 -1.046", "H 2.336 0.019 -1.966", "H 1.258 1.097 -2.632", "H 1.204 0.819 -0.903", "H 2.525 1.655 -1.703", "H 0.219 2.190 1.144", "H -0.194 3.699 1.146", "H -2.619 0.374 -0.646", "H -1.272 0.970 -0.130", "H -1.489 2.164 2.408", "H -2.486 1.429 1.518"], "saddle 4": ["O 0.300 -0.342 -0.794", "Ge 0.686 0.516 0.734", "O -0.595 1.729 1.123", "Ge 3.061 0.921 1.083", "Ge 1.165 3.404 -1.278", "F 0.130 -0.693 1.977", "N -1.042 -3.008 0.770", "O -2.344 -1.075 -0.843", "O 1.302 -2.911 -0.830", "O -3.179 0.858 0.844", "H -0.666 -0.545 -0.892", "H -0.368 2.503 0.553", "H 3.688 1.070 -0.307", "H 3.165 2.211 1.903", "H 3.633 -0.286 1.843", "H 2.394 4.402 -1.057", "H 0.292 4.442 -2.128", "H 1.800 2.680 -2.553", "H -1.710 -2.472 0.179", "H 1.277 -3.279 -1.726", "H -1.471 -3.865 1.133", "H -0.743 -2.393 1.541", "H -2.851 -1.131 -1.667", "H -2.775 -0.369 -0.292", "H -0.200 -3.223 0.191", "H 1.048 -1.962 -0.932", "H -3.719 1.569 0.467", "H -2.277 1.249 0.959"]}, "run_times": ["search by a learned potential (OrbMol-v2) plus a model of solvation (28 atoms): 701 s on 32 vCPUs (AMD EPYC).", "convergence of saddles, with the descents to their ends, by B3LYP-D4 in C-PCM water, in PySCF, 6 runs (28 atoms): 189 to 1,332 s each on 16 vCPUs (AMD EPYC, Intel Xeon).", "relaxation of the lowest candidates by B3LYP-D4 in C-PCM water, in PySCF, 5 runs (28 atoms): 48 to 610 s each on 16 vCPUs (AMD EPYC, Intel Xeon).", "vibrations by B3LYP-D4 in C-PCM water, in PySCF, 8 runs (28 atoms): 745 to 871 s each on 32 vCPUs (AMD EPYC, Intel Xeon).", "search by a learned potential (OrbMol-v2) plus a model of solvation, 2 runs (13 to 15 atoms): 85 to 397 s each on 16 vCPUs (AMD EPYC, Intel Xeon).", "relaxation of the lowest candidates by B3LYP-D4 in C-PCM water, in PySCF, 5 runs (2 to 15 atoms): 12 to 264 s each on 4 vCPUs (AMD EPYC).", "vibrations by B3LYP-D4 in C-PCM water, in PySCF (13 atoms): 180 s on 16 vCPUs (Intel Xeon).", "vibrations by B3LYP-D4 in C-PCM water, in PySCF, 4 runs (2 to 15 atoms): 7 to 250 s each on 4 vCPUs (AMD EPYC).", "search by a learned potential (OrbMol-v2) plus a model of solvation, 3 runs (2 to 10 atoms): 11 to 206 s each on 4 vCPUs (AMD EPYC).", "def2-TZVPD single points in PySCF, in four functionals in SMD water, and in ωB97M-V also in C-PCM and a vacuum, 8 runs (28 atoms): 659 to 864 s each on 8 vCPUs (AMD EPYC, Intel Xeon).", "def2-TZVPD single points in PySCF, in four functionals in SMD water, and in ωB97M-V also in C-PCM and a vacuum, 5 runs (2 to 15 atoms): 11 to 161 s each on 4 vCPUs (AMD EPYC)."]}